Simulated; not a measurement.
{"formula": "CuGa2AsS2", "space_group": "I-4m2", "property": "point defect", "of": {"defect": "As on S's site"}, "method": {"name": "DD-RSH-CAM supercell at one k-point, with the atoms held where r²SCAN left them after a search in PBEsol, and corrected for its size", "program": "VASP 6.6.1, with our DFT code for the band gap and the permittivities, and pydefect 0.10.1 for the correction"}, "notes": ["Those differ slightly, which adds to the error of any difference between the runs, and can by itself fail a check.", "Only the nearest neighbours are listed, so longer bonds may be left out.", "The remaining notes are on the crystal's structure and ground state.", "r²SCAN puts Cu's and Ag's filled d levels too high, so such a compound's gap is typically 0.6 to 1.1 eV too narrow, and can close."], "caution": "Some of these results are doubtful; see the notes after them.", "values": {"host_band_gap_eV": 1.49, "stable_charges": [0, -1], "further_charges_may_be_stable": true, "transition_levels": [{"charges": "0/-1", "above_valence_band_eV": 1.11, "below_conduction_band_eV": 0.38}]}, "structure": {"cell": {"a": 3.841, "c": 16.24}, "sites": [["Cu", "2a", 0, 0, 0], ["Ga", "4e", 0, 0, 0.3393], ["As", "2c", 0, 0.5, 0.25], ["S", "4f", 0, 0.5, 0.5782]], "relaxed_in": "r²SCAN", "starting_structure": "a calculated one, made by putting other elements into a structure from the Materials Project or the Crystallography Open Database and relaxing it with the learned potential PET-OMat"}, "ground_state": {"method": "r²SCAN", "program": "our DFT code", "energy_above_hull_meV_per_atom": 39, "magnetic_order": "none"}, "notes_on_the_results": {"notes": ["Charges from +1 to −1 were calculated, in a supercell of 54 atoms whose images lie 11.5 Å apart. There, at one mean-value k-point, away from Γ, VASP relaxed seven defect structures with PBEsol, and then, with r²SCAN, the best at each charge that the defect held. A relaxation stops, often at its first step in the second functional, once it is predicted to gain under 4 meV more in the first or 8 meV in the second, and that gain is counted. One that runs out of steps may have up to 50 meV left. The size correction (after Kumagai and Oba) uses a static permittivity of 9.9 to 11.4 by axis, from our DFT code's perturbation theory with r²SCAN. That functional gives this crystal a direct gap of only 0.40 eV, so the permittivity is a rough one, from a coarse k-mesh that avoids the points of high symmetry.", "VASP then ran DD-RSH-CAM on three of the defect's structures and on the perfect cell, with the atoms held. Those are the states that were stable in r²SCAN or might become so, and the hybrid hasn't tested any other charge. The valence-band top is the perfect cell's highest level, moved by r²SCAN's step from its k-point to the true top, and the gap of 1.5 eV is DD-RSH-CAM's by our DFT code. DD-RSH-CAM's share of exact exchange falls from 100% at short range to 11% at long range, which is the inverse of the crystal's electronic permittivity, and is half way between at 0.4 Å. In our tests DD-RSH-CAM gives Cu₂O its measured gap, but makes those of CuCl, CuBr and CuI 0.5 to 0.8 eV too wide.", "A charge of +1 isn't counted, since its last carriers may belong to the host, and stay near the defect only in so small a cell. But it may be a real state of the defect.", "As the Fermi level rises through the gap, the defect's charge seems to go from +1 to 0, then −1. (+1/0) isn't settled, and came out 0.13 eV above the valence-band top and 1.36 eV below the conduction-band bottom. (0/−1) lies 1.11 eV above the valence-band top and 0.38 eV below the conduction-band bottom.", "Counting from the valence-band top, the study from r²SCAN's energies, in HSE06's gap of 1.2 eV, has (0/−1) at 1.04 eV. That puts (0/−1) 0.12 eV below HSE06's conduction-band bottom. Not all of that study's levels are settled.", "At a charge of −1, it has 2 Cu at 2.34 Å and 2 Ga at 2.37 Å, where S had 2 Cu at 2.30 Å and 2 Ga at 2.34 Å. At a charge of 0, with one unpaired electron and 63% of the atoms' spin on one As and two Cu, it has 2 Cu at 2.37 Å and 2 Ga at 2.39 Å, where S had 2 Cu at 2.30 Å and 2 Ga at 2.34 Å. At a charge of +1, it has 2 Cu at 2.39 Å and 2 Ga at 2.40 Å, where S had 2 Cu at 2.30 Å and 2 Ga at 2.34 Å."], "on_the_method": {"known_error": "This sort of defect wasn't checked systematically, but donors' levels deeper than 0.1 eV were 0.4 eV from measured ones on average, and anion vacancies' 0.2 eV."}}, "run_times": {"this_property": ["Our DFT code, r²SCAN DFPT permittivity and Born charges with their ground state (6 atoms, 400 k-points, further k-points of its own for the field's response): 25 s on 16 vCPUs (AMD EPYC).", "Our DFT code, RPA@r²SCAN dielectric matrix at one q-point with its ground state (6 atoms, 9 k-points, 1,075 empty bands, 150 eV screening cutoff): 17 s on 16 vCPUs (AMD EPYC).", "Our DFT code, DD-RSH-CAM single point (6 atoms, 147 k-points): 34 s on 16 vCPUs (AMD EPYC).", "Our DFT code, r²SCAN single point (6 atoms, 72 k-points): 6 s on 4 vCPUs (AMD EPYC).", "Our DFT code, HSE06 single point (6 atoms, 147 k-points): 26 s on 16 vCPUs (AMD EPYC).", "Our DFT code, r²SCAN single point with band energies (6 atoms, 144 k-points, bands at 4 k-points): 7 s on 4 vCPUs (AMD EPYC).", "Our DFT code, r²SCAN DFPT permittivity and Born charges with their ground state (6 atoms, 64 k-points): 2.8 min on 4 vCPUs (AMD EPYC).", "Our DFT code, r²SCAN DFPT Γ-point phonons with their ground state (6 atoms, 64 k-points): 12 min on 4 vCPUs (AMD EPYC).", "pydefect, finite-size charge corrections, 13 runs: 2 to 3 s each on 4 vCPUs (AMD EPYC), summing to 29 s.", "Its runs, timed or not, include those on the perfect crystal, and the semilocal search for the defect's structures."]}}